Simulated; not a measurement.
{"formula": "MgGa2SiAs4", "space_group": "I-42m", "property": "dielectric response", "method": {"name": "r²SCAN perturbation theory, at 0 K", "program": "dft", "known_error": "In our tests against measurements, in r²SCAN, electronic permittivities of main-group and closed-shell compounds were typically 4% too high (65 crystals), and static ones under 20 were 4% off (85, mostly measured at room temperature)."}, "notes": ["In our tests on crystals that have gaps under 1.5 eV and no Pb or Bi, the electronic permittivity was up to 40% off.", "The indices and the reflectance, at normal incidence, hold well below the gap and above the vibrations, and the polarisability is by Clausius and Mossotti's relation. A single permittivity is a mean over directions, and the single index and the reflectance follow from the mean electronic permittivity. The principal indices are listed lowest first, and the birefringence is their spread.", "Tensors have x along a and y in the plane of a and b, and a Born tensor is that of the atom at its site's listed position, with a row for each direction of the field.", "The listed frequencies are harmonic, at Γ and transverse, with each degenerate set given once. Stability away from Γ wasn't calculated.", "The static permittivity is for a cell that keeps its shape, so it leaves out any part from a piezoelectric strain.", "The remaining notes are on the crystal's structure and ground state.", "The gap in r²SCAN is typically 20 to 30% too narrow, by our tests."], "caution": "Some of these results are doubtful; see the notes after them.", "values": {"static_permittivity": 12.5, "electronic_permittivity": 10.3, "ionic_permittivity": 2.16, "refractive_index": 3.21, "principal_refractive_indices": [3.195, 3.195, 3.248], "birefringence": 0.052, "reflectance_below_the_gap": 0.276, "electronic_polarisability_Å3_per_formula_unit": 33.4, "static_permittivity_tensor": [[12.5, 0, 0], [0, 12.5, 0], [0, 0, 12.5]], "electronic_permittivity_tensor": [[10.2, 0, 0], [0, 10.2, 0], [0, 0, 10.5]], "born_charges_e": [{"site": "Mg", "mean": 1.78, "tensor": [[1.84, 0, 0], [0, 1.84, 0], [0, 0, 1.66]]}, {"site": "Ga", "mean": 2.34, "tensor": [[2.49, 0.32, 0], [-0.32, 2.49, 0], [0, 0, 2.05]]}, {"site": "Si", "mean": 1.93, "tensor": [[1.66, 0, 0], [0, 1.66, 0], [0, 0, 2.48]]}, {"site": "As", "mean": -2.1, "tensor": [[-2.12, 0.15, 0.08], [0.15, -2.12, 0.08], [0.07, 0.07, -2.06]]}], "infrared_active_frequencies_cm-1": [83, 122, 132, 217, 241, 245, 307, 309, 384, 384], "permittivity_that_each_adds": [0.09, 0.04, 0.0, 0.08, 0.36, 0.72, 0.09, 0.3, 0.21, 0.27], "other_optical_frequencies_cm-1": [96, 186, 194, 218, 249], "highest_polar_longitudinal_frequency_cm-1": 397}, "structure": {"cell": {"a": 5.769, "c": 11.111}, "sites": [["Mg", "2a", 0, 0, 0], ["Ga", "4d", 0, 0.5, 0.25], ["Si", "2b", 0, 0, 0.5], ["As", "8i", 0.2341, 0.2341, 0.3751]], "relaxed_in": "r²SCAN", "starting_structure": "a calculated one from the Alexandria database"}, "ground_state": {"method": "r²SCAN", "program": "dft", "energy_above_hull_meV_per_atom": 14, "magnetic_order": "none"}, "notes_on_the_results": {"notes": ["The k-mesh may be coarse for the vibrations. It wasn't refined further, since a small error in their forces would change the static permittivity by under 4%.", "The least direct gap is only 1.19 eV in r²SCAN, whose gaps are usually too narrow, so the electronic permittivity and the figures that follow from it may be too large. In our tests r²SCAN's ε∞ was 7% above measurement in GaAs, but 29% in Cu₂O, whose band edge has d states.", "Of the 2.16 that the ions add to the mean permittivity, 0.72 comes from the vibration at 245 cm⁻¹ (kinetic energy 55% As and 45% Ga), 0.36 from that at 241 cm⁻¹ (70% Ga and 29% As) and 0.30 from that at 309 cm⁻¹ (79% Mg and 19% As). The polar vibrations' mean frequency, weighted by what each adds and taken over inverse squares, is 263 cm⁻¹. That leaves out those under 122 cm⁻¹, which together add only 0.09.", "The lowest optical vibration's kinetic energy is 62% As, 23% Ga and 13% Mg, and the highest one's 80% Si and 19% As."]}, "run_times": {"this_property": ["r²SCAN DFPT Γ-point phonons, permittivity and Born charges with their ground state (8 atoms, 147 k-points, 8×8×8 k-mesh for the density and further k-points of its own for the field's response): 46 s on 16 vCPUs (AMD EPYC)."]}}